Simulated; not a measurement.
{"series": "Fluorite oxides with 2 La on cation sites, 2 Sc on cation sites and 2 anion vacancies, in a cell of 32 formula units, stress-free", "what_changes": "the host", "about": "These values are gathered from the members' own records, and the series may have further members that aren't given here. A pair of members is compared in the methods that have both. The methods disagree on it if two put it in opposite orders, each by more than any stated margin, and it's otherwise too close to tell if one is within that margin. Signs are counted likewise. A percentage is null where the mean size is within the margin. Agreement between methods doesn't show that they're right.", "quantities": [{"quantity": "the monoclinic (P2₁/c) phase's energy over the polar phase's, in meV per formula unit"}, {"quantity": "the tetragonal (P4₂/nmc) phase's energy over the polar phase's, in meV per formula unit"}, {"quantity": "the polar phase's gap, in eV", "methods_and_checks": ["DFT, from structures that the learned potential PET-MAD proposed. Each semilocal functional has its own relaxations, and any other method is a single point on those of r²SCAN+rVV10. The gap counts a defect's level. The nearest checks against measurements follow. The HSE06 gap, against a film of Hf0.5Zr0.5O2: 6% too high on 1 value (mark 10%). This met our marks."], "members": [{"member": "Hf0.5Zr0.5O2", "note": "Its own record lists a doubt. The cell that is listed as the polar phase is strongly distorted, and lies 30% of the way to the tetragonal phase.", "r²SCAN+rVV10": 4.24, "r²SCAN": 4.27, "PBEsol": 3.77, "LDA": 3.77, "HSE06": 5.38}, {"member": "HfO2", "r²SCAN+rVV10": 3.93, "r²SCAN": 3.98, "PBEsol": 3.48, "LDA": 3.45, "HSE06": 5.02}, {"member": "ZrO2", "note": "Its own record lists a doubt. Of two searches for the stress-free polar phase, before any neutral vacancy was added, the less distorted cell was kept, which lay 11% of the way to another phase or variant. The other, at 34%, was 7 meV per formula unit lower in r²SCAN+rVV10.", "r²SCAN+rVV10": 3.82, "r²SCAN": 3.88, "PBEsol": 3.4, "LDA": 3.37, "HSE06": 4.91}], "agreement": {"margin": 0.03, "all methods": {"on_each_member's_sign": {"agree": 3, "disagree": 0}, "on_each_pair's_order": {"agree": 3, "disagree": 0}}, "r²SCAN against r²SCAN+rVV10": {"on_each_member's_sign": {"agree": 3, "disagree": 0}, "on_each_pair's_order": {"agree": 3, "disagree": 0}, "mean_difference": 0.0467, "mean_absolute_difference_as_percent_of_the_mean_size": 1.2, "mean_absolute_difference_in_changes_between_members_as_percent_of_their_mean_size": 7.1}, "PBEsol against r²SCAN+rVV10": {"on_each_member's_sign": {"agree": 3, "disagree": 0}, "on_each_pair's_order": {"agree": 3, "disagree": 0}, "mean_difference": -0.447, "mean_absolute_difference_as_percent_of_the_mean_size": 11.2, "mean_absolute_difference_in_changes_between_members_as_percent_of_their_mean_size": 11.9}, "LDA against r²SCAN+rVV10": {"on_each_member's_sign": {"agree": 3, "disagree": 0}, "on_each_pair's_order": {"agree": 3, "disagree": 0}, "mean_difference": -0.467, "mean_absolute_difference_as_percent_of_the_mean_size": 11.7, "mean_absolute_difference_in_changes_between_members_as_percent_of_their_mean_size": 7.1}, "HSE06 against r²SCAN+rVV10": {"on_each_member's_sign": {"agree": 3, "disagree": 0}, "on_each_pair's_order": {"agree": 3, "disagree": 0}, "mean_difference": 1.11, "mean_absolute_difference_as_percent_of_the_mean_size": 27.7, "mean_absolute_difference_in_changes_between_members_as_percent_of_their_mean_size": 11.9}}}, {"quantity": "the barrier to uniform reversal across the cation planes, in meV per formula unit"}, {"quantity": "the barrier on the lowest free path found, in meV per formula unit"}, {"quantity": "the polarisation that reverses across the cation planes, in μC/cm²", "methods_and_checks": ["DFT, from structures that the learned potential PET-MAD proposed. Each semilocal functional has its own relaxations, and any other method is a single point on those of r²SCAN+rVV10. The nearest checks against measurements follow, for r²SCAN+rVV10. The polarisation by the tetragonal route, against spontaneous ones inferred from Y-doped HfO2 films: 12% off on 3 values (mark 20%). This met our marks. That polarisation, against √3 times the remanent one of (111) HfO2 films with Ce, Y or Zr: 2.1 times as large on 5 values (mark 20%); the changes are 46% off; 2 of 2 go the right way. This missed our marks. A remanent value counts only the part of a film that is polar and switches."], "members": [{"member": "Hf0.5Zr0.5O2", "note": "Its own record lists a doubt. The cell that is listed as the polar phase is strongly distorted, and lies 30% of the way to the tetragonal phase.", "r²SCAN": 72.2, "PBEsol": 71.9, "LDA": 73.2}, {"member": "HfO2", "r²SCAN+rVV10": 66.1, "r²SCAN": 67.1, "PBEsol": 66.3, "LDA": 66.2}, {"member": "ZrO2", "note": "Its own record lists a doubt. Of two searches for the stress-free polar phase, before any neutral vacancy was added, the less distorted cell was kept, which lay 11% of the way to another phase or variant. The other, at 34%, was 7 meV per formula unit lower in r²SCAN+rVV10.", "r²SCAN+rVV10": 68.0, "r²SCAN": 69.1, "PBEsol": 68.4, "LDA": 69.2}]}]}